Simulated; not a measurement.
{"formula": "HfPdSi", "space_group": "P-62m", "property": "band gap", "method": {"name": "HSE06, without phonons or spin–orbit coupling", "program": "dft", "known_error": "In our tests HSE06 closed several narrow gaps, of up to 0.3 eV, and an optical one of 0.75 eV. A zero can also be false where the real crystal has a lower symmetry."}, "structure": {"cell": {"a": 6.587, "c": 3.856}, "sites": [["Hf", "3f", 0.415, 0, 0], ["Pd", "3g", 0.7444, 0, 0.5], ["Si", "1a", 0, 0, 0], ["Si", "2d", "1/3", "2/3", 0.5]], "relaxed_in": "r²SCAN", "starting_structure": "a calculated one from the Open Quantum Materials Database"}, "values": {"band_gap_eV": 0.0}, "ground_state": {"method": "r²SCAN", "program": "dft", "energy_above_hull_meV_per_atom": 50, "band_gap_eV": 0.0, "band_gap_with_spin_orbit_eV": 0.0, "magnetic_order": "none"}, "notes_on_the_results": {"notes": ["The remaining notes are on the crystal's structure and ground state.", "The crystal lies 50 meV per atom above another structure of this formula, a measured one (COD 1522279) in space group Pnma."]}, "run_times": {"this_property": ["HSE06 single point with band energies (9 atoms, 112 k-points, bands at 8 k-points): 97 s on 16 vCPUs (Intel Xeon)."]}}